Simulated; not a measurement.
{"formula": "Na2BiUO6", "space_group": "P2_1/c", "property": "vacancy", "of": {"defect": "Bi vacancy", "charge": 0}, "method": {"name": "r²SCAN supercell, relaxed in a fixed cell", "program": "dft", "known_error": "In 25 pure metals the vacancy's energy was 0.3 eV from the measured one on average and up to 1.1 eV off; no alloy or metallic compound was checked, and of magnetic compounds only two oxides, whose O vacancies were 0.3 and 0.9 eV too high."}, "notes": ["The values leave out spin–orbit coupling."], "caution": "The crystal's structure or ground state is in some doubt; see the notes after the results.", "values": {"formation_energy_with_its_atom_put_in_its_element_eV": null, "element_as": null, "change_of_net_moment_muB": null}, "structure": {"cell": {"a": 5.742, "b": 5.894, "c": 10.011, "beta": 124.68}, "sites": [["Na", "4e", 0.2376, 0.0423, 0.7475], ["Bi", "2a", 0, 0, 0], ["U", "2d", 0.5, 0, 0.5], ["O", "4e", 0.1519, 0.189, 0.4471], ["O", "4e", 0.2549, 0.7112, 0.4422], ["O", "4e", 0.3654, 0.0408, 0.2595]], "relaxed_in": "r²SCAN", "starting_structure": "a calculated one from the Alexandria database"}, "ground_state": {"method": "r²SCAN", "program": "dft", "energy_above_hull_meV_per_atom": 60, "magnetic_order": "none"}, "notes_on_the_results": {"notes": ["Its energy isn't settled. The crystal itself has a lower form, into which the defect lets it relax. With the atom put back, the supercell of 80 atoms relaxes to 30 meV per atom under the crystal, or 2.40 eV in all. There O has moved furthest, by 0.17 Å, and to within 0.1 Å the space group is P-1. In a supercell of 80 atoms that repeats every 11.5 Å, the calculation gave 3.85 eV for the vacancy, against rhombohedral Bi (space group R-3m). The vacancy is set against the supercell relaxed without it, which lies 2.40 eV under the undistorted crystal. The cell's net moment changed by 0.93 μB. A lone vacancy's energy in this crystal may be very different, so nothing here counts as a value. A learned potential (PET-OMat) finds the crystal itself ready to distort, as DFT does, so DFT started from the undistorted crystal. Other minima weren't looked for, and one may be lower.", "The remaining notes are on the crystal's structure and ground state.", "By the formula's charges, its Bi has a partly filled s shell, so in the real crystal those ions may split into two valences and open a gap. In our tests BaBiO₃, SrBiO₃ and BiO₂ were metals with one Bi site, but had gaps in lower forms with two."]}, "run_times": {"this_property": ["The learned potential PET-OMat, relaxations of a supercell with a vacancy (79 atoms, 1 defect position): 58 s on 16 vCPUs (AMD EPYC).", "r²SCAN relaxation in a fixed cell, 3 runs (16 k-points): from 65 s (80 atoms, 12 steps) to 97 s (79 atoms, spin-polarised, 3 steps) on 16 vCPUs (AMD EPYC), summing to 4.2 min.", "r²SCAN single point, 5 runs: from 21 s (20 atoms, 500 k-points) to 3.8 min (79 atoms, 5×5×5 k-mesh, spin-polarised) on 16 vCPUs, summing to 9.3 min.", "r²SCAN single point (20 atoms, 64 k-points): 18 s on 4 vCPUs (AMD EPYC).", "Together these used 3.9 vCPU-hours.", "Its runs, timed or not, include those on the perfect crystal, but not any shared ones behind its element's energy."]}}